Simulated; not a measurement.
{"formula": "BaAu2GeSe4", "space_group": "I222", "property": "surface energy and band edges", "of": {"face": "(0 0 1)", "termination": "AuSe2, with BaGe at 1.41 Å beneath it as cut"}, "method": {"name": "r²SCAN+rVV10 on a slab, with HSE06 for the band edges that are marked so", "program": "dft", "known_error": "In our tests on ten faces, ionisation energies were on average 0.4 eV off in HSE06 and 0.8 in r²SCAN, and up to 1.1 and 1.7 too low (MgO), and seven faces' affinities 0.3 and 0.4 eV off on average, and up to 0.9 and 1.2; the surface energy is untested."}, "notes": ["The cut breaks 7.5 Ba–Se (3.38 Å) bonds per nm², besides 7.5 Au–Se (3.17 Å) contacts, for the two new faces together.", "The slab is bare and stoichiometric. A learned potential (PET-OMat) chose its cut and starting positions, from which r²SCAN+rVV10 relaxed it, with its middle held. A reconstruction may have been missed.", "The values leave out spin–orbit coupling."], "caution": "The crystal's structure or ground state is in some doubt; see the notes after the results.", "structure": {"cell": {"a": 6.685, "b": 7.936, "c": 8.295}, "sites": [["Ba", "2a", 0, 0, 0], ["Au", "4j", 0, 0.5, 0.1761], ["Ge", "2c", 0, 0, 0.5], ["Se", "8k", 0.2, 0.1769, 0.6668]], "relaxed_in": "r²SCAN+rVV10", "starting_structure": "a calculated one, made by putting other elements into a structure from the Materials Project or the Crystallography Open Database and relaxing it with the learned potential PET-OMat", "slab": {"atoms": 40, "thickness_A": 20.7, "surface_cell": {"a": 6.69, "b": 7.94, "gamma": 90.0}}}, "values": {"surface_energy_J_per_m2": 0.42, "ionisation_energy_eV": 4.91, "electron_affinity_eV": 4.3, "ionisation_energy_hse06_eV": 5.09, "electron_affinity_hse06_eV": 4.05, "gap_at_face_eV": 0.61, "tensile_surface_stress_averaged_over_directions_N_per_m": 1.0, "outer_atoms_move_out_from_slab_middle_A": {"Se": 0.08, "Au": 0.03}}, "ground_state": {"method": "r²SCAN+rVV10", "program": "dft", "energy_above_hull_meV_per_atom": 12, "magnetic_order": "none"}, "notes_on_the_results": {"notes": ["The remaining notes are on the crystal's structure and ground state.", "At its size, the gap in r²SCAN+rVV10 is typically 20 to 40% too narrow, by our tests, and can be under half the real one."]}, "run_times": {"this_property": ["The learned potential PET-OMat, first guess at the structure, which DFT may not use (8 atoms): 10 s on 4 vCPUs (AMD EPYC).", "The learned potential PET-OMat, screening and relaxations of candidate slabs, 3 runs (at most 128 atoms): from 56 s (1 face) to 6.2 min (12 faces) on 16 vCPUs, summing to 8.8 min.", "r²SCAN+rVV10 relaxation in a fixed cell, 6 runs (cell with vacuum): from 29 s (24 atoms, 12 k-points, 5 steps) to 2.9 min (64 atoms, 8 k-points, 8 steps) on 16 vCPUs (AMD EPYC), summing to 6.6 min.", "r²SCAN+rVV10 single point, 9 runs: from 21 s (24 atoms, 20 k-points, cell with vacuum) to 2.3 min (64 atoms, 15 k-points, cell with vacuum) on 16 vCPUs, summing to 8.4 min.", "r²SCAN+rVV10 single point, 4 runs: from 29 s (24 atoms, 6 k-points, cell with vacuum) to 45 s (8 atoms, 180 k-points) on 4 vCPUs (AMD EPYC), summing to 2.4 min.", "r²SCAN+rVV10 single point with band energies, 3 runs (cell with vacuum): from 59 s (40 atoms, 20 k-points, bands at 16 k-points) to 4.1 min (64 atoms, 15 k-points, bands at 17 k-points) on 16 vCPUs (AMD EPYC), summing to 6.3 min.", "r²SCAN+rVV10 single point with band energies, 2 runs (8 atoms, bands at 1 k-point): 11 s (4×4×4 k-mesh) and 14 s (108 k-points) on 4 vCPUs (AMD EPYC).", "HSE06 single point with band energies (8 atoms, 4×4×4 k-mesh, bands at 1 k-point): 37 s on 16 vCPUs (AMD EPYC).", "HSE06 single point, 3 runs (cell with vacuum): from 58 s (24 atoms, 9 k-points) to 6.9 min (48 atoms, 6 k-points) on 16 vCPUs (AMD EPYC), summing to 9.3 min.", "Together these used 11 vCPU-hours.", "These runs were for 3 cuts of its faces together."]}}